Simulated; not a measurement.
{"formula": "NiPtF6", "space_group": "R-3", "property": "surface energy and band edges", "of": {"face": "(1 0 -1 4)", "termination": "half a plane of F, with half a plane of F at 0.82 Å and NiPtF2 at 1.73 Å beneath it as cut"}, "method": {"name": "r²SCAN+U (U = 2.4 eV on Ni) on a slab, with HSE06 for the band edges that are marked so", "program": "dft", "known_error": "Magnets with a gap are untested, and on ten faces of other crystals ionisation energies were on average 0.8 eV too low in r²SCAN and 0.4 eV off in HSE06, and up to 1.7 and 1.1 too low. No slab in those tests had a U."}, "notes": ["The slab was started in the crystal's magnetic order, and no other was tried at the face.", "The band edges are the crystal's own, and leave out the face's states in the gap.", "The moments are sizes, for each element's outermost atoms, however deep those lie. Each is within a sphere whose radius is about 0.4 of its atom's shortest bond, so a change in that bond at the face changes the value by that alone.", "The cut isn't flat, but goes round some atoms.", "The cut breaks 11.1 Ni–F (2.00 Å) bonds per nm², for the two new faces together.", "With a U, the d or f electrons at a face may have several states, and no other was sought.", "The slab is bare and stoichiometric. A learned potential (PET-OMat) chose its cut and starting positions, from which r²SCAN+U relaxed it, with its middle held. A reconstruction may have been missed.", "The remaining notes are on the crystal's structure and ground state.", "In our tests on five chlorides and bromides, the gap in r²SCAN with a U was up to 1.5 eV too narrow. We have tested no fluoride, whose gap may be several eV too narrow.", "With spin–orbit coupling a gap in r²SCAN+U is usually too narrow, so it needn't be nearer the real one than the gap without.", "r²SCAN+U can choose the wrong magnetic order, or give one to a crystal that really has none."], "values": {"surface_energy_J_per_m2": 0.9, "ionisation_energy_eV": 9.21, "electron_affinity_eV": 6.43, "ionisation_energy_hse06_eV": 10.37, "electron_affinity_hse06_eV": 5.99, "gap_at_face_eV": 1.4, "filled_surface_states_above_valence_top_eV": 1.09, "empty_surface_states_below_conduction_bottom_eV": 0.29, "tensile_surface_stress_averaged_over_directions_N_per_m": 0.7, "outer_atoms_move_out_from_slab_middle_A": {"F": -0.03}, "moment_within_spheres_of_topmost_atoms_μB": {"Ni": 1.7}, "their_moment_within_spheres_in_the_crystal_μB": {"Ni": 1.74}}, "structure": {"cell": {"a": 4.925, "c": 13.67}, "sites": [["Ni", "3a", 0, 0, 0], ["Pt", "3b", 0, 0, 0.5], ["F", "18f", 0.0061, 0.35, 0.2492]], "relaxed_in": "r²SCAN+U (U = 2.4 eV on Ni)", "starting_structure": "a measured one from the Crystallography Open Database", "slab": {"atoms": 48, "thickness_A": 16.0, "surface_cell": {"a": 4.92, "b": 7.29, "gamma": 90.0}}}, "ground_state": {"method": "r²SCAN+U", "program": "dft", "energy_above_hull_meV_per_atom": 0, "magnetic_order": "ferromagnetic"}, "notes_on_the_results": {"notes": ["The values leave out spin–orbit coupling, which takes the crystal's gap from 2.78 to 2.59 eV, and can move both band edges."]}, "run_times": {"this_property": ["The learned potential PET-OMat, first guess at the structure, which DFT may not use (8 atoms): 8 s on 4 vCPUs (Intel Xeon).", "The learned potential PET-OMat, screening and relaxations of candidate slabs, 3 runs (at most 96 atoms): from 67 s (1 face) to 6.4 min (14 faces) on 16 vCPUs (Intel Xeon), summing to 8.7 min.", "r²SCAN+U relaxation in a fixed cell, 6 runs (spin-polarised, cell with vacuum): from 24 s (24 atoms, 12 k-points, 6 steps) to 88 s (80 atoms, 8 k-points, 5 steps) on 16 vCPUs (AMD EPYC), summing to 5.3 min.", "r²SCAN+U single point, 10 runs (spin-polarised): from 11 s (24 atoms, 9 k-points, cell with vacuum) to 80 s (80 atoms, 15 k-points, cell with vacuum) on 16 vCPUs (AMD EPYC), summing to 5.3 min.", "r²SCAN+U single point, 2 runs (8 atoms, spin-polarised): 17 s (140 k-points) and 18 s (135 k-points) on 4 vCPUs (AMD EPYC).", "r²SCAN+U single point with band energies, 3 runs (spin-polarised, cell with vacuum): from 76 s (40 atoms, 20 k-points, bands at 38 k-points) to 3.2 min (80 atoms, 15 k-points, bands at 29 k-points) on 16 vCPUs (AMD EPYC), summing to 5.8 min.", "r²SCAN+U single point with band energies (8 atoms, 81 k-points, bands at 1 k-point, spin-polarised): 10 s on 4 vCPUs (AMD EPYC).", "HSE06 single point with band energies (8 atoms, 81 k-points, bands at 1 k-point, spin-polarised): 19 s on 16 vCPUs (AMD EPYC).", "HSE06 single point, 3 runs (spin-polarised, cell with vacuum): from 9.3 min (24 atoms, 9 k-points) to 35 min (48 atoms, 6 k-points) on 16 vCPUs (AMD EPYC), summing to 59 min.", "Together these used 23 vCPU-hours.", "These runs were for 3 cuts of its faces together."]}}